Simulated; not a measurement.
{"material": "Fm-3m TaC(100) on P6/mmm YCo₅(11-21)", "family": "joints between two conductors", "design": {"substrate": "YCo5", "film": "TaC", "fit": 1}, "method": "One abrupt interface between two stoichiometric slabs in vacuum, at 0 K, with the film strained to the substrate. Indices are on the axes of each space group's standard setting. Each crystal was relaxed beforehand in r²SCAN+rVV10 in VASP. The learned potential PET-MAD ranked its faces and endings, and with D3 chose the arrangement, and but for magnetic metals and some other magnets set the film's thinning and inner displacements and each slab's far face, which DFT holds as they are. r²SCAN+rVV10 in our DFT code (PAW, 480 eV, dipole correction) relaxed up to 6 Å on each side of the interface, and the same atoms of each slab alone, for up to three pairs of endings. The values are those of the pair with the highest work of separation less the cost of its two cuts, which is the potential's less what the bare slabs gain in DFT.", "check_against_measurements": {"summary": "The works were compared with published values for 30 pairs. The 6 pairs of solid elements, whose values rest on estimated surface energies, were 0.27 J/m² off (root mean square), but the 24 of a metal on a carbide, nitride or boride, mostly measured as liquid drops and then raised by 28% (the median by which the solid metals' calculated surface energies exceed their liquids' measured surface tensions), were 1.3 J/m² too high on average, and their differences hardly beat predicting none (1.15 against 1.26 J/m²). The work functions of 41 faces, nearly all of elements, were 0.31 eV off, and 0.11 eV too low on average. Works between other compounds, and the distance, are unchecked. About a fifth of the library was added after this comparison: most of its magnets, ordered alloys and semimetals, every crystal of over 24 atoms, and those with Pr, Nd or a noble gas.", "properties": {"work of separation": {"bar": "missed, with an error in a change of 1.18 J/m², against a bar of 0.45 and 1.44 for predicting no change", "least_change_taken_as_resolved": "1.45 J/m²"}, "contact potential": {"bar": "missed, with an error in a change of 0.41 eV, against a bar of 0.30 and 0.82 for predicting no change", "least_change_taken_as_resolved": "0.45 eV"}}}, "warnings": ["r²SCAN often makes a magnetic metal's moments too large, as it may YCo₅'s.", "Nothing tests how far the two crystals would react in time, or whether this interface could be grown. Other faces, endings or oxygen contents can give very different values."], "substrate": {"formula": "YCo5", "space_group": "P6/mmm", "lattice_lengths_A": [4.921, 4.921, 3.888], "face": "(11-21)", "cells_in_the_ending": 1, "outer_planes_before_relaxing": "YCo₄, Co at 1.0 Å, YCo₄ at 2.1 Å", "on_the_relaxed_bare_face": "each element's outermost atom lies at a depth of 0.0 Å for Y and 0.1 Å for Co", "bare_work_function_eV": 4.05}, "film": {"formula": "TaC", "space_group": "Fm-3m", "lattice_lengths_A": [4.455, 4.455, 4.455], "face": "(100)", "cells_in_the_ending": 1, "outer_planes_before_relaxing": "TaC, TaC at 2.2 Å", "on_the_relaxed_bare_face": "each element's outermost atom lies at a depth of 0.0 Å for C and 0.2 Å for Ta", "note": "The lattice lengths are the unstrained crystal's, and the bare levels the strained film's.", "bare_work_function_eV": 3.66}, "fit": "4 cells of TaC(100) on 1 of YCo₅(11-21), with [01-1] along [1-213], in 39.2 Å² and 84 atoms; the film is strained by +3.3% and −4.3% in the plane and +0.4% along its normal", "values": {"work_of_separation_J_per_m2": 3.45, "shortest_distance_across_A": 1.89, "contact_potential_eV": -0.38}, "standard_errors": {}, "definitions": {"work_of_separation_J_per_m2": "The energy to part the interface into two relaxed slabs, with the film still strained.", "shortest_distance_across_A": "The shortest distance between an atom of the substrate and one of the film.", "contact_potential_eV": "The film's work function less the substrate's, on the bare faces that join."}, "search": ["the learned potential PET-MAD, with D3's dispersion, relaxed 32 placings of 2 pairs of endings, and has a work of separation of 3.31 J/m² for this one", "YCo₅ ends, before relaxing and in one cell of its face, in YCo₄, Co at 1.0 Å, YCo₄ at 2.1 Å", "TaC ends, before relaxing and in one cell of its face, in TaC, TaC at 2.2 Å", "the potential has no spin, and was given Ni in place of Co", "in the search, magnetic YCo₅ kept its bulk's structure throughout"], "other_endings": ["in the same DFT with YCo₅ ending in Co, YCo₄ at 1.0 Å, Co at 2.1 Å, which ranks 0.37 J/m² behind: contact potential −0.42 eV and work of separation 3.10 J/m², with a bare work function of 4.09 eV for YCo₅ and C–Co nearest across (its joined cell's furthest atom, of Co, moved 0.83 Å)"], "bonding": "shortest distance across 1.89 Å (C–Co, the film's atom first); contacts within 1.17 times their covalent radii and 0.7 Å of both atoms' shortest: C–Co 5.1 per nm² at 1.89 Å, C–Y 2.5 per nm² at 2.37 Å, Ta–Co 7.6 per nm² at 2.56–3.17 Å", "magnetism": ["bulk YCo₅ is ferromagnetic, with 0.5 µB on Y (opposed) and 1.7 to 1.8 µB on Co and 7.8 µB for each formula unit, which came lowest from 10 collinear starts in VASP's r²SCAN before it was relaxed, by 117 meV for each magnetic atom; longer and non-collinear orders weren't tried, and the real crystal's may differ", "in our DFT code's spheres, which differ from VASP's, its magnetic atoms nearest the interface have 1.4 to 1.8 µB on Co, against 1.9 µB on Co at the bare face; inside the slab they have 1.9 µB on Co", "with spins started as in the bulk, the joined cell has 47.9 µB, and its parts 48.9"], "moments_of_the_structures_atoms_bohr_magnetons": [2.09, -0.26, 1.91, 1.91, 1.96, 1.96, 1.86, -0.24, 1.81, 1.81, 1.85, 1.85, 1.88, -0.24, 1.83, 1.83, 1.84, 1.84, 1.86, -0.23, 1.8, 1.8, 1.83, 1.83, 1.82, -0.23, 1.85, 1.85, 1.85, 1.85, 1.99, -0.09, 1.82, 1.82, 1.42, 1.42, -0.0, 0.0, 0.0, -0.0, 0.0, 0.0, 0.0, 0.0, 0.01, -0.01, -0.01, 0.01, 0.0, 0.0, 0.0, -0.0, -0.0, -0.0, 0.0, -0.0, 0.0, -0.01, -0.03, 0.01, 0.0, 0.0, 0.0, -0.0, -0.0, 0.0, 0.0, -0.0, 0.0, -0.01, -0.03, 0.01, -0.0, 0.0, 0.0, -0.0, 0.0, 0.0, -0.0, 0.01, -0.0, -0.0, -0.0, -0.01], "structure": {"cell_A": [[6.272, 0.0, 0.0], [-0.48, 6.253, 0.0], [0.0, 0.0, 38.4]], "symbols": "Co Y Co Co Co Co Co Y Co Co Co Co Co Y Co Co Co Co Co Y Co Co Co Co Co Y Co Co Co Co Co Y Co Co Co Co Ta C Ta C Ta C Ta C Ta C Ta C Ta C Ta C Ta C Ta C Ta C Ta C Ta C Ta C Ta C Ta C Ta C Ta C Ta C Ta C Ta C Ta C Ta C Ta C", "substrate_atoms": 36, "positions_from_the_learned_potential_A": [[2.65, 3.35, 6.82], [4.82, 1.34, 7.85], [2.41, 5.51, 7.85], [0.48, 3.43, 7.85], [4.58, 4.47, 7.85], [1.68, 1.34, 7.85], [0.24, 5.59, 8.89], [2.41, 3.58, 9.93], [0.48, 1.49, 9.93], [4.34, 5.66, 9.93], [2.65, 0.45, 9.93], [5.55, 3.58, 9.93], [4.58, 1.57, 10.97], [0.0, 5.81, 12.01], [4.34, 3.72, 12.01], [2.41, 1.64, 12.01], [0.24, 2.68, 12.01], [3.14, 5.81, 12.01], [2.17, 3.8, 13.05], [4.34, 1.79, 14.09], [1.93, 5.96, 14.09], [-0.0, 3.87, 14.09], [4.1, 4.92, 14.09], [1.21, 1.79, 14.09], [-0.24, 6.03, 15.13], [1.93, 4.02, 16.17], [0.0, 1.94, 16.17], [3.86, 6.11, 16.17], [2.17, 0.89, 16.17], [5.07, 4.02, 16.17], [4.1, 2.01, 17.21], [0.0, 0.0, 18.25], [3.86, 4.17, 18.25], [1.93, 2.08, 18.25], [6.03, 3.13, 18.25], [3.14, -0.0, 18.25], [2.59, 3.4, 31.35], [4.04, 4.96, 31.58], [0.9, 4.96, 29.21], [2.59, 3.4, 29.29], [2.59, 3.4, 27.04], [1.15, 1.83, 27.04], [0.87, 4.99, 24.8], [2.58, 3.41, 24.8], [2.64, 3.36, 22.58], [0.91, 4.96, 22.58], [1.06, 4.82, 20.5], [2.61, 3.39, 20.09], [5.73, 3.4, 31.35], [0.91, 4.96, 31.58], [4.04, 4.96, 29.21], [5.73, 3.4, 29.29], [5.73, 3.4, 27.04], [4.28, 1.83, 27.04], [4.06, 4.94, 24.83], [5.74, 3.39, 24.79], [5.71, 3.4, 22.57], [4.04, 4.96, 22.63], [4.04, 5.02, 20.52], [5.76, 3.41, 20.24], [2.83, 0.27, 31.35], [4.28, 1.84, 31.58], [1.14, 1.83, 29.21], [2.83, 0.27, 29.29], [2.83, 0.27, 27.04], [0.91, 4.96, 27.04], [1.16, 1.82, 24.83], [2.84, 0.26, 24.79], [2.83, 0.29, 22.57], [1.14, 1.84, 22.63], [1.1, 1.84, 20.52], [2.82, 0.25, 20.24], [5.97, 0.27, 31.35], [1.15, 1.84, 31.58], [4.28, 1.83, 29.21], [5.97, 0.27, 29.29], [5.97, 0.27, 27.04], [4.04, 4.96, 27.04], [4.28, 1.84, 24.8], [5.95, 0.28, 24.86], [5.9, 0.33, 22.65], [4.27, 1.85, 22.46], [4.19, 1.92, 20.22], [5.97, 0.28, 20.48]], "relaxed_positions_A": [[2.65, 3.35, 6.82], [4.82, 1.34, 7.85], [2.41, 5.51, 7.85], [0.48, 3.43, 7.85], [4.58, 4.47, 7.85], [1.68, 1.34, 7.85], [0.24, 5.59, 8.89], [2.41, 3.58, 9.93], [0.48, 1.49, 9.93], [4.34, 5.66, 9.93], [2.65, 0.45, 9.93], [5.55, 3.58, 9.93], [4.58, 1.57, 10.97], [0.0, 5.81, 12.01], [4.34, 3.72, 12.01], [2.41, 1.64, 12.01], [0.24, 2.68, 12.01], [3.14, 5.81, 12.01], [2.17, 3.8, 13.05], [4.34, 1.79, 14.16], [1.93, 6.04, 14.02], [-0.08, 3.87, 14.02], [4.12, 4.92, 14.1], [1.2, 1.77, 14.1], [-0.25, 6.04, 15.13], [1.92, 4.03, 16.03], [0.07, 1.98, 16.22], [3.82, 6.03, 16.22], [2.23, 0.91, 16.24], [5.06, 3.96, 16.24], [4.23, 1.89, 17.32], [0.24, -0.23, 18.04], [3.64, 4.06, 18.15], [2.02, 2.31, 18.15], [6.07, 2.99, 18.5], [3.28, -0.03, 18.5], [3.02, 3.02, 31.4], [4.47, 4.58, 31.63], [1.33, 4.58, 29.26], [3.02, 3.01, 29.34], [3.02, 3.01, 27.08], [1.57, 1.45, 27.08], [1.34, 4.57, 24.84], [3.02, 3.01, 24.86], [3.02, 3.01, 22.65], [1.34, 4.57, 22.6], [1.42, 4.49, 20.44], [3.01, 3.02, 20.2], [6.15, 3.02, 31.4], [1.33, 4.58, 31.63], [4.46, 4.58, 29.26], [6.15, 3.01, 29.34], [6.15, 3.01, 27.08], [4.71, 1.45, 27.08], [4.47, 4.58, 24.85], [6.16, 3.01, 24.86], [6.16, 3.02, 22.61], [4.47, 4.58, 22.64], [4.5, 4.59, 20.5], [6.15, 3.02, 20.39], [3.26, -0.11, 31.4], [4.71, 1.45, 31.63], [1.57, 1.45, 29.26], [3.26, -0.11, 29.34], [3.26, -0.11, 27.08], [1.33, 4.58, 27.08], [1.56, 1.45, 24.85], [3.26, -0.11, 24.86], [3.26, -0.12, 22.61], [1.57, 1.45, 22.64], [1.56, 1.41, 20.5], [3.25, -0.11, 20.39], [6.39, -0.11, 31.4], [1.57, 1.45, 31.63], [4.7, 1.45, 29.26], [6.39, -0.11, 29.34], [6.39, -0.11, 27.08], [4.47, 4.58, 27.08], [4.7, 1.46, 24.84], [6.4, -0.11, 24.88], [6.39, -0.11, 22.65], [4.7, 1.45, 22.6], [4.62, 1.53, 20.45], [6.39, -0.11, 20.41]], "largest_force_eV_per_A": 0.049}, "run_times": ["structure search with the learned potential PET-MAD and D3 (84 atoms): 154 s on 16 vCPUs (Intel Xeon).", "r²SCAN+rVV10 relaxation of a slab in our DFT code, 6 runs (36 to 84 atoms): 100 to 3,166 s each on 16 vCPUs (AMD EPYC).", "r²SCAN+rVV10 single point of a slab in our DFT code, 2 runs (84 atoms): 278 to 339 s each on 60 vCPUs (AMD EPYC, Intel Xeon).", "r²SCAN+rVV10 single point of a slab in our DFT code, 3 runs (36 to 48 atoms): 35 to 246 s each on 16 vCPUs (AMD EPYC)."]}